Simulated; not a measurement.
{"formula": "Nb2VRh", "space_group": "Ama2", "property": "plasma frequency and Fermi velocity", "method": {"name": "r²SCAN", "program": "The DFT code and BoltzTraP2 26.3.1", "known_error": "In our tests on 28 metals, its plasma frequencies missed the measured ones by 13% in the median and were mostly too high, most of all in the magnets Fe and FeSn, at 1.7 and 2.6 times the measured."}, "notes": ["BoltzTraP2 interpolated the bands from 1745 irreducible k-points. The sums over the Fermi surface are at 300 K, without spin–orbit coupling. The plasma frequency is Drude's, unscreened. All electrons are taken to have one mean free path λ, which isn't calculated. Correlations that make electrons heavier are left out."], "structure": {"cell": {"a": 5.065, "b": 7.095, "c": 7.073}, "sites": [["Nb", "4a", 0, 0, 0], ["Nb", "4b", 0.25, 0.1244, 0.3828], ["V", "4b", 0.25, 0.3759, 0.1313], ["Rh", "4b", 0.25, 0.248, 0.7541]], "relaxed_in": "r²SCAN", "starting_structure": "a calculated one from the Open Quantum Materials Database"}, "values": {"plasma_frequency_eV": 3.65, "rms_fermi_velocity_1e5_m_per_s": 3.83, "resistivity_times_mean_free_path_1e-16_ohm_m2": 14.9, "lowest_plasma_frequency_eV": 3.56, "highest_plasma_frequency_eV": 3.8, "resistivity_times_mean_free_path_along_best_axis_1e-16_ohm_m2": 14.0, "resistivity_times_mean_free_path_along_worst_axis_1e-16_ohm_m2": 15.4}, "ground_state": {"method": "r²SCAN", "program": "dft", "energy_above_hull_meV_per_atom": 44, "magnetic_order": "none"}, "notes_on_the_results": {"notes": ["The plasma frequency is 3.80 eV along a, 3.57 along b and 3.56 along c, with a root mean square of 3.65. On their own k-mesh, these sums have 0.55 states per eV and atom at the Fermi level.", "The resistivity times λ is 14.0 × 10⁻¹⁶ Ω m² along a, 15.3 along c and 15.4 along b, with a harmonic mean of 14.9."]}, "run_times": {"this_property": ["r²SCAN single point with band energies (8 atoms, 360 k-points, bands at 111 k-points): 28 s on 4 vCPUs (AMD EPYC).", "r²SCAN single point with band energies, 7 runs (8 atoms, 360 k-points): from 17 s (bands at 275 k-points) to 23 s (bands at 872 k-points) on 16 vCPUs (AMD EPYC), summing to 2.3 min.", "BoltzTraP2, band interpolation and Boltzmann transport, 4 runs (8 atoms): from 4 s (8 bands, 111 irreducible k-points) to 17 s (9 bands, 1,745 irreducible k-points) on 4 vCPUs (Intel Xeon), summing to 31 s.", "Together these used 40 vCPU-minutes."]}}